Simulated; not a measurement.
{"formula": "LaTi2Fe9", "space_group": "R-3m", "property": "relaxed structure and formation energy", "method": {"name": "r²SCAN", "program": "dft", "known_error": "On magnetic metals in our tests, it missed measured formation enthalpies by 0.08 eV per atom and volumes by 2% on average. Its competing phases and elements may have used any of our builds. Put on one zero, their energies agreed within 0.13 meV per atom in nine of ten, but about one magnetic run in fifty ended in another state."}, "notes": ["A learned potential took the relaxation's first steps, and DFT finished it. No distortion of lower symmetry was looked for, except any that an order of spins or orbitals brings, so the crystal may be unstable against one.", "The hull is built from a list of measured and predicted phases of these elements, in the same method. Most of those were relaxed by a learned potential and then loosely by DFT, which in a few left the potential's cell as it was.", "In our tests the cohesive energies of 22 transition metals missed by 0.4 eV per atom on average, and a compound carries its elements' errors in proportion.", "The states at the Fermi level are averaged over about 0.1 eV.", "A label such as Fe1 counts that element's sites, in the structure's order.", "Our list of phases has no other structure of this formula, so none was compared.", "r²SCAN puts the magnetic metals Cr, Fe and Co too low in energy beside many of their compounds, so one that has been made can seem unstable, most of all where that element is among its competing phases. In our tests, the formation energies of CoSb, Co₂P, Zr₂Co, HfCo₂, FeGe, FeSi and Cr₃Si lay about 0.1 to 0.2 eV per atom above measured ones, but those of Pt's alloys with Cr or Fe (CrPt₃, FePt, FePt₃ and Fe₃Pt) lay about as far below.", "r²SCAN can give a metal moments that are too large, or that the real one lacks, and can choose the wrong order."], "values": {"formation_energy_eV_per_atom": -0.039, "energy_above_hull_meV_per_atom": 70, "cohesive_energy_eV_per_atom": 4.65, "band_gap_eV": 0.0, "states_at_fermi_level_per_eV_per_atom": 0.56, "unenhanced_sommerfeld_coefficient_mJ_per_K2_per_mol_of_atoms": 1.32, "density_g_per_cm3": 7.11, "volume_Å3_per_atom": 14.34, "magnetic_order": "ferrimagnetic", "kind_of_order_is_decided_in_this_method": true, "net_moment_μB_per_formula_unit": 18.03, "dimensions_of_bonding": 3, "is_polar": false, "nearest_neighbours_Å": {"Fe–Fe": 2.39, "Ti–Fe": 2.8, "La–Fe": 2.88}, "neighbours": {"La": "18 Fe (6 at 2.88 and 12 at 3.26 Å) and 2 Ti at 3.48 Å", "Ti": "12 Fe (3 at 2.80, 6 at 2.85 and 3 at 2.93 Å), 3 Ti at 3.06 Å and 1 La at 3.48 Å", "Fe1": "6 Fe at 2.39 Å and 6 Ti at 2.93 Å [icosahedron]", "Fe2": "9 Fe (3 at 2.53, 3 at 2.55 and 3 at 2.88 Å) and 3 La at 2.88 Å", "Fe3": "7 Fe at 2.39 to 2.55 Å, 3 Ti (1 at 2.80 and 2 at 2.85 Å) and 2 La at 3.26 Å [icosahedron]"}, "lowest_mixture_of_other_formulas": [{"formula": "TiFe2", "space_group": "Fd-3m", "share_of_atoms": 0.5, "formation_energy_eV_per_atom": -0.218, "structure_is_by_analogy": true}, {"formula": "Fe", "share_of_atoms": 0.417}, {"formula": "La", "share_of_atoms": 0.083}], "energy_above_that_mixture_meV_per_atom": 70}, "structure": {"cell": {"a": 4.99, "c": 23.944}, "sites": [["La", "3a", 0, 0, 0], ["Ti", "6c", 0, 0, 0.1451], ["Fe", "3b", 0, 0, 0.5], ["Fe", "6c", 0, 0, 0.3331], ["Fe", "18h", 0.1652, 0.8348, 0.2459]], "relaxed_in": "r²SCAN", "before_relaxation": {"source": "a guess, made by putting other elements into a known structure and scaling its cell", "space_group": "R-3m", "cell": {"a": 4.917, "c": 23.613}, "sites": [["La", "3a", 0, 0, 0], ["Ti", "6c", 0, 0, 0.1451], ["Fe", "3b", 0, 0, 0.5], ["Fe", "6c", 0, 0, 0.3332], ["Fe", "18h", 0.1647, 0.8353, 0.2466]]}}, "notes_on_the_results": {"notes": ["The formation energy is relative to double hcp La, ω-Ti (lower in r²SCAN than its usual form) and ferromagnetic bcc Fe.", "The TiFe₂ in the mixture lies 7 meV per atom below a measured form, which is in space group P6_3/mmc (COD 1539904)."]}, "run_times": {"relaxation_and_ground_state": ["The learned potential PET-OMat, first guess at the structure, which DFT may not use (12 atoms): 8 s on 4 vCPUs (Intel Xeon).", "r²SCAN single point, 3 runs (12 atoms, spin-polarised): from 34 s to 40 s (both of those: 196 k-points, light settings) on 4 vCPUs, summing to 1.8 min.", "r²SCAN relaxation, 2 runs (12 atoms, 256 k-points, spin-polarised): 19 s (6 steps) and 26 s (7 steps) on 16 vCPUs (AMD EPYC).", "r²SCAN single point, 39 runs (12 atoms, 196 k-points, light settings): from 10 s to 69 s (spin-polarised) on 4 vCPUs, summing to 19 min.", "r²SCAN single point, 41 runs (spin-polarised): from 9 s (24 atoms, 98 k-points, light settings) to 67 s (12 atoms, 196 k-points, light settings) on 16 vCPUs (AMD EPYC), summing to 16 min.", "r²SCAN single point with band energies (12 atoms, 500 k-points, bands at 150 k-points, spin-polarised): 26 s on 16 vCPUs (AMD EPYC).", "Together these used 6.1 vCPU-hours."]}}